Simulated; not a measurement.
{"formula": "NbVCo2Sn2", "space_group": "Pm", "property": "orbital make-up of the electronic states", "method": {"name": "r²SCAN, with Löwdin's projections of the states", "program": "our DFT code", "known_error": "In our tests on 61 crystals, our DFT code and VASP agreed within 0.05 eV on a centre and 1 point on a share nine times in ten, but another choice of orbitals often changes a share by 10 to 60% of itself, and typically moves a centre by 0.1 eV, or by 0.3 for an early metal's d and 0.7 for a metal's p."}, "notes": ["Our DFT code projects the states on free atoms' orbitals, made orthogonal by Löwdin's method, and our own script averages over energy, so counts and shares are approximate.", "A shell's centre is the mean energy of the middle 80% of its filled states, over all its element's atoms, and its marks are the means around their 10% and 90% points. Its count includes its share of the bonds, so a formally empty shell has one too.", "Energies are from the valence-band top, and states are counted down to −12 eV, or −17 for Nb 4d, V 3d, Sn 5s and Sn 5p. A shell may have gaps between its marks, so its centre is a mean and needn't be a level. Weight in a distant band can pull a mark far out, and the centre too.", "The shares of the highest filled and the lowest empty state are means over any states that are degenerate with them. Those within 0.3 eV can differ, since a flatter band nearby can outweigh that state.", "The rest of the states lies in shells that aren't named, such as most elements' outer s, or in no orbital, as between the atoms. Most metals' empty p shells aren't projected on, so their neighbours' counts and shares take in part of that weight.", "These states are calculated without spin–orbit coupling, which would split Sn 5p.", "The remaining notes are on the crystal's structure and ground state.", "r²SCAN puts the magnetic metals Cr, Fe and Co too low in energy beside many of their compounds, so one that has been made can seem unstable, most of all where that element is among its competing phases.", "In an intermetallic compound, boride, carbide or silicide of a transition metal, the gap in r²SCAN can be too wide as well as too narrow."], "values": {"filled_shells": {"Nb 4d": {"electrons_per_atom": 4.3, "centre_eV": -1.98, "lower_mark_eV": -5.0, "upper_mark_eV": -0.4}, "V 3d": {"electrons_per_atom": 3.9, "centre_eV": -1.28, "lower_mark_eV": -3.3, "upper_mark_eV": -0.3}, "Co 3d": {"electrons_per_atom": 8.0, "centre_eV": -1.51, "lower_mark_eV": -2.9, "upper_mark_eV": -0.5}, "Sn 5s": {"electrons_per_atom": 1.3, "centre_eV": -7.69, "lower_mark_eV": -8.9, "upper_mark_eV": -4.4}, "Sn 5p": {"electrons_per_atom": 3.0, "centre_eV": -2.67, "lower_mark_eV": -4.6, "upper_mark_eV": -0.5}}, "shares_within_0.3_eV_of_the_valence_band_top_percent": {"Co 3d": 48, "V 3d": 20, "Sn 5p": 16, "Nb 4d": 11, "the rest": 5}, "shares_within_0.3_eV_of_the_conduction_band_bottom_percent": {"V 3d": 52, "Co 3d": 28, "Nb 4d": 12, "Sn 5p": 6, "the rest": 1}, "shares_of_the_highest_filled_state_percent": {"Co 3d": 56, "V 3d": 16, "Nb 4d": 14, "Sn 5p": 10, "the rest": 5}, "shares_of_the_lowest_empty_state_percent": {"V 3d": 81, "Nb 4d": 18, "Co 3d": 1, "the rest": 1}}, "structure": {"cell": {"a": 8.271, "b": 4.14, "c": 12.409, "beta": 109.46}, "sites": [["Nb", "1a", 0, 0, 0], ["Nb", "1a", 0.2497, 0, 0.4989], ["Nb", "1a", 0.5015, 0, 0.0016], ["Nb", "1b", 0.1246, 0.5, 0.7487], ["V", "1a", 0.7507, 0, 0.5007], ["V", "1b", 0.376, 0.5, 0.2518], ["V", "1b", 0.6264, 0.5, 0.7509], ["V", "1b", 0.8758, 0.5, 0.2502], ["Co", "1a", 0.0577, 0, 0.6221], ["Co", "1a", 0.3161, 0, 0.1291], ["Co", "1a", 0.5656, 0, 0.6245], ["Co", "1a", 0.814, 0, 0.1296], ["Co", "1b", 0.1879, 0.5, 0.3724], ["Co", "1b", 0.441, 0.5, 0.8738], ["Co", "1b", 0.686, 0.5, 0.375], ["Co", "1b", 0.9334, 0.5, 0.8737], ["Sn", "1a", 0.1256, 0, 0.25], ["Sn", "1a", 0.3802, 0, 0.7489], ["Sn", "1a", 0.6275, 0, 0.2549], ["Sn", "1a", 0.8694, 0, 0.7475], ["Sn", "1b", 0.252, 0.5, 0.0032], ["Sn", "1b", 0.5055, 0.5, 0.5006], ["Sn", "1b", 0.7515, 0.5, 0.0026], ["Sn", "1b", 0.9931, 0.5, 0.4954]], "relaxed_in": "r²SCAN", "starting_structure": "a calculated one from the Open Quantum Materials Database"}, "ground_state": {"method": "r²SCAN", "program": "our DFT code", "energy_above_hull_meV_per_atom": 17, "magnetic_order": "none"}, "run_times": {"this_property": ["Our DFT code, r²SCAN single point with density of states (24 atoms, 84 k-points, 490-point k-mesh for the density of states): 7.6 min on 16 vCPUs (Intel Xeon)."]}}